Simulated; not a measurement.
{"formula": "Na2CaRuCl8", "space_group": "P2/m", "property": "electric field gradients and quadrupole couplings", "method": {"name": "r²SCAN+rVV10", "program": "dft", "known_error": "In our tests on 74 crystals, none a known magnet or with a U, 83 quadrupole couplings lay typically 10% from the measured ones, but small ones can be far off, and in four salts with nearly degenerate d orbitals Fe's Mössbauer splittings were mostly 1.6 to 3 times too large."}, "notes": ["The gradients are for atoms at rest. Vzz is the tensor's principal value of largest size. A coupling is the size of eQVzz/h, for the isotope's tabulated quadrupole moment Q (Stone, IAEA, INDC(NDS)-0833, 2021). A site's number counts its element's sites in the structure's order.", "The gradients are those of the magnetic state, whose order, uneven filling of the orbitals or slight distortion can give a site a gradient or an asymmetry that the structure's symmetry forbids. Where it makes a site's atoms differ, the largest is given. An NQR line leaves out the hyperfine field of that order, which would split it.", "The remaining notes are on the crystal's structure and ground state.", "Without a U, the gap in r²SCAN+rVV10 of a compound with moments on an open d shell can be several times too narrow.", "r²SCAN+rVV10 can choose the wrong magnetic order, or give one to a crystal that really has none."], "caution": "The crystal's structure or ground state is in some doubt; see the notes after the results.", "structure": {"cell": {"a": 6.002, "b": 7.898, "c": 6.285, "beta": 90.84}, "sites": [["Na", "2i", 0, 0.2496, 0], ["Ca", "1g", 0.5, 0, 0.5], ["Ru", "1h", 0.5, 0.5, 0.5], ["Cl", "2m", 0.2367, 0, 0.1666], ["Cl", "2n", 0.2849, 0.5, 0.1929], ["Cl", "4o", 0.2715, 0.2878, 0.6443]], "relaxed_in": "r²SCAN+rVV10", "starting_structure": "a calculated one from the Alexandria database"}, "values": {"sites": {"Na": {"Vzz_1e21_V_per_m2": 0.51, "asymmetry": 0.53, "isotope": "23Na", "quadrupole_coupling_size_MHz": 1.29, "highest_NQR_line_MHz": 0.677}, "Ca": {"Vzz_1e21_V_per_m2": -4.54, "asymmetry": 0.76, "isotope": "43Ca", "quadrupole_coupling_size_MHz": 4.48, "highest_NQR_line_MHz": 0.9}, "Ru": {"Vzz_1e21_V_per_m2": 18.2, "asymmetry": 0.06, "isotope": "101Ru", "quadrupole_coupling_size_MHz": 202, "highest_NQR_line_MHz": 60.6}, "Cl1": {"Vzz_1e21_V_per_m2": -1.95, "asymmetry": 0.63, "Vzz_axis": "at 89° to its shortest bond (to Ca)", "isotope": "35Cl", "quadrupole_coupling_size_MHz": 3.85, "highest_NQR_line_MHz": 2.05}, "Cl2": {"Vzz_1e21_V_per_m2": 17.9, "asymmetry": 0.05, "Vzz_axis": "towards a neighbouring Ru", "isotope": "35Cl", "quadrupole_coupling_size_MHz": 35.4, "highest_NQR_line_MHz": 17.7}, "Cl3": {"Vzz_1e21_V_per_m2": 17.8, "asymmetry": 0.11, "Vzz_axis": "towards a neighbouring Ru", "isotope": "35Cl", "quadrupole_coupling_size_MHz": 35.1, "highest_NQR_line_MHz": 17.6}}}, "ground_state": {"method": "r²SCAN+rVV10", "program": "dft", "energy_above_hull_meV_per_atom": 64, "magnetic_order": "antiferromagnetic"}, "notes_on_the_results": {"notes": ["By Löwdin's projections, Cl1's p orbital along the axis of Vzz holds 1.92 electrons, and the two across it 1.88 each on average; Cl2's p orbital along the axis of Vzz holds 1.62 electrons, and the two across it 1.89 each on average; Cl3's p orbital along the axis of Vzz holds 1.62 electrons, and the two across it 1.90 each on average. These counts move charge from anions to cations, so they compare only between sites with like neighbours, and to about 0.03 electron. In our tests such counts followed large changes of a gradient, but not always those of about 10%.", "The remaining notes are on the crystal's structure and ground state.", "The ground state leaves out spin–orbit coupling, which is strong on Ru, and can change or remove the moments, and with them the order and any gap."]}, "run_times": {"this_property": ["r²SCAN+rVV10 single point with electric field gradients (24 atoms, 72 k-points, spin-polarised): 47 s on 16 vCPUs (Intel Xeon).", "r²SCAN+rVV10 single point (24 atoms, 72 k-points, spin-polarised): 87 s on 16 vCPUs (Intel Xeon).", "Together these used 36 vCPU-minutes."]}}